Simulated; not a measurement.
{"formula": "Ta2O5", "space_group": "C2/c", "property": "a dopant's or impurity's charge states, levels and formation energy", "of": {"defect": "interstitial Au"}, "series": ["Guests between the atoms in Ta2O5 (C2/c)", "Au between the atoms in different crystals"], "results": {"r²SCAN": {"method": {"name": "r²SCAN supercell at one k-point, searched from several starting structures in PBEsol, corrected for its size, and set against HSE06's band edges, with the energies of the states that are stable or nearly so from a larger supercell of 168 atoms", "program": "VASP 6.6.1 for the supercells and the alignment of the band edges, and our DFT code for the host's permittivities, gap in HSE06 and competing phases, with our own scripts for the search, the relaxations and the size correction", "known_error": "As it's run here, against 10 measured levels of interstitials (all in Si or Ge), this method was 0.08 eV off on average, or 7% of the gap (18% at worst), where guessing mid-gap is 27% off. Any that it didn't find in the gap (2) count as at its edge. That passed our mark. As it's run here, against 33 measured levels of 4d and 5d metals on a site (21 in Si or Ge), this method was 0.18 eV off on average, or 14% of the gap (35% at worst), and mostly too high, where guessing mid-gap is 26% off. Any that it didn't find in the gap (5) count as at its edge. That passed our mark. The tests of the method as it's run here weren't blind: the calculation, and our rules for which values count, were refined after results on those cases had been seen, though nothing was fitted to them. Formation energies were checked only for 8 interstitial 3d metals in Si, and were 0.43 eV (16%) from measured ones on average, and mostly too low.", "formation_energies": "They are VASP's, all lowered by 0.08 eV, which is our DFT code's difference from it on single points at a charge of +1, each with its own elements. That is because VASP's PAW files here are lighter. At a charge of +5 the shifted energy still lies about 0.17 eV above our DFT code's."}, "values": {"host_band_gap_in_HSE06_eV": 4.74, "stable_charges": [5, 3, 1], "further_charges_may_be_stable": true, "transition_levels": [{"charges": "+5/+3", "above_valence_band_eV": 1.25, "below_conduction_band_eV": 3.49}, {"charges": "+3/+1", "above_valence_band_eV": 1.75, "below_conduction_band_eV": 2.99}], "formation_energy_with_fermi_level_at_valence_band_top_eV": {"+5": -5.41, "+4": -4.16, "+3": -2.92, "+2": -0.92, "+1": 0.58}, "formation_energy_with_fermi_level_in_mid_gap_eV": 2.95, "growth_for_these_energies": {"favours_the_defect": "most", "chemical_potentials_from_elements_at_0_K_eV": {"Au": 0.0}, "in_equilibrium_with": ["elemental Au"]}, "capture_of_a_carrier": {"charge_before": 3, "captures": "electron", "zero_phonon_line_eV": 2.74, "relaxation_energy_eV": 1.27, "mean_phonon_energy_meV": 63, "huang_rhys_factor": 20.2, "classical_barrier_to_nonradiative_capture_eV": 0.43, "emission_peak_if_radiative_eV": 1.47, "emission_width_at_300_K_eV": 0.73}}, "bader_charges": {"method": "Bader's partition of r²SCAN's density in our DFT code, on VASP's structures and spins, in units of e. They are usually much smaller than formal charges.", "by_the_cell's_charge": {"+5": {"guest": 1.71, "nearest_neighbours": [{"element": "O", "count": 6, "mean_charge": -1.05, "in_the_perfect_crystal": -1.19}]}, "+3": {"guest": 1.21, "nearest_neighbours": [{"element": "O", "count": 5, "mean_charge": -1.1, "in_the_perfect_crystal": -1.17}]}, "+1": {"guest": 0.52, "nearest_neighbours": [{"element": "O", "count": 3, "mean_charge": -1.14, "in_the_perfect_crystal": -1.16}]}}}, "second_code": {"method": "Our DFT code repeated the stable states in r²SCAN as single points on VASP's structures and spins, with its own PAW files and its own energies of the elements. It then searched each for a lower electronic state, with the spin free and the atoms held. The structures, the band edges, any change in a larger supercell and any hydrogen-like estimate are taken from the first calculation, so those aren't checked.", "levels_above_valence_band": {"(+5/+3)": {"VASP_eV": 1.25, "dft_eV": 1.29, "difference_as_percent_of_the_gap": 1.0}, "(+3/+1)": {"VASP_eV": 1.75, "dft_eV": 1.79, "difference_as_percent_of_the_gap": 0.8}}, "formation_energy_from_the_elements_in_mid_gap": {"VASP_eV": 3.03, "dft_eV": 2.95, "difference_as_percent": -2.6}, "search_by_charge": {"+5": "It found no state more than 0.05 eV lower.", "+3": "It found no state more than 0.05 eV lower.", "+1": "It found no state more than 0.05 eV lower."}}, "g0w0": {"method": "Our DFT code ran G₀W₀ from r²SCAN, without spin–orbit coupling, on the host's own cell, with a k-mesh of 3×3×3, and on the defect's closed shells, with the supercell's 70 sites and one k-point. A closed shell's quasiparticle gives the level with the atoms held, and our own code corrects that for the cell's size, taking its charge as a point. VASP's energy of the relaxation that follows is added where an electron leaves, and subtracted where one arrives. A level that takes several electrons at once is the mean of its steps. These levels weren't converged in the cell's size or checked against measurements, and a d or f level can depend strongly on the functional from which G₀W₀ starts.", "host's_gap_eV": 4.9, "levels": {"(+5/+3)": {"r²SCAN's_level_as_percent_of_HSE06's_gap": 26, "G₀W₀'s_level_above_its_valence_band_eV": 1.0, "as_percent_of_its_gap": 20, "steps": [{"from_charge": 5, "to_charge": 4, "G₀W₀'s_level_with_the_atoms_held_eV": 2.46, "r²SCAN's_relaxation_energy_eV": 1.21, "change_in_a_larger_supercell_eV": -0.2}, {"from_charge": 3, "to_charge": 4, "G₀W₀'s_level_with_the_atoms_held_eV": 0.14, "r²SCAN's_relaxation_energy_eV": 0.98, "change_in_a_larger_supercell_eV": -0.16}]}, "(+3/+1)": {"r²SCAN's_level_as_percent_of_HSE06's_gap": 37, "G₀W₀'s_level_above_its_valence_band_eV": 1.54, "as_percent_of_its_gap": 31, "steps": [{"from_charge": 3, "to_charge": 2, "G₀W₀'s_level_with_the_atoms_held_eV": 3.17, "r²SCAN's_relaxation_energy_eV": 1.27, "change_in_a_larger_supercell_eV": -0.07}, {"from_charge": 1, "to_charge": 2, "G₀W₀'s_level_with_the_atoms_held_eV": 0.43, "r²SCAN's_relaxation_energy_eV": 0.78, "change_in_a_larger_supercell_eV": 0.04}]}}}}, "HSE06": {"method": {"name": "HSE06 supercell at one k-point, with the atoms relaxed from where r²SCAN left them after a search in PBEsol, and corrected for its size, with r²SCAN's changes of energy in a larger supercell of 168 atoms", "program": "Our DFT code, after the semilocal runs in VASP 6.6.1, with our own scripts for the search, the relaxations and the size correction", "known_error": "As it's run here, against 9 measured levels of interstitials (all in Si or Ge), this method was 0.13 eV off on average, or 12% of the gap (28% at worst), where guessing mid-gap is 26% off. Any that it didn't find in the gap (2) count as at its edge. That missed our pass mark, since it lacked over a fifth of the levels. It gave no value for 1 more. As it's run here, against 33 measured levels of 4d and 5d metals on a site (21 in Si or Ge), this method was 0.12 eV off on average, or 10% of the gap (32% at worst), and mostly too high, where guessing mid-gap is 26% off. Any that it didn't find in the gap (6) count as at its edge. That passed our mark. The tests of the method as it's run here weren't blind: the calculation, and our rules for which values count, were refined after results on those cases had been seen, though nothing was fitted to them."}, "values": {"host_band_gap_eV": 4.75, "stable_charges": null, "transition_levels": [{"charges": "+5/+3", "above_valence_band_eV": 1.16, "below_conduction_band_eV": 3.59}, {"charges": "+3/+1", "above_valence_band_eV": 1.79, "below_conduction_band_eV": 2.96}, {"charges": "+1/0", "above_valence_band_eV": null, "below_conduction_band_eV": null}]}, "second_code": {"method": "For a random sample, VASP repeated this study in HSE06 with its own PAW files, from the same structures of r²SCAN's, which it relaxed. It shares the host's gap, the step from the supercell's k-point to the valence-band top, the permittivity and r²SCAN's changes in a larger supercell. It tried only the spins that r²SCAN had, and made no search for a lower state.", "levels_above_valence_band": {"(+5/+3)": {"dft_eV": 1.16, "VASP_eV": 1.09, "difference_as_percent_of_the_gap": -1.5}, "(+3/+1)": {"dft_eV": 1.79, "VASP_eV": 1.73, "difference_as_percent_of_the_gap": -1.2}}}}, "DD-RSH-CAM": {"method": {"name": "DD-RSH-CAM supercell at one k-point, with the atoms relaxed from where r²SCAN left them after a search in PBEsol, and corrected for its size, with r²SCAN's changes of energy in a larger supercell of 168 atoms", "program": "Our DFT code, after the semilocal runs in VASP 6.6.1, with our own scripts for the search, the relaxations and the size correction", "known_error": "As it's run here, against 9 measured levels of interstitials (all in Si or Ge), this method was 0.23 eV off on average, or 20% of the gap (54% at worst), and mostly too high, where guessing mid-gap is 26% off. Any that it didn't find in the gap (2) count as at its edge. That missed our pass mark, since it lacked over a fifth of the levels. It gave no value for 1 more. As it's run here, against 31 measured levels of 4d and 5d metals on a site (21 in Si or Ge), this method was 0.17 eV off on average, or 13% of the gap (32% at worst), and mostly too high, where guessing mid-gap is 25% off. Any that it didn't find in the gap (6) count as at its edge. That passed our mark. It gave no value for 2 more. The tests of the method as it's run here weren't blind: the calculation, and our rules for which values count, were refined after results on those cases had been seen, though nothing was fitted to them."}, "values": {"host_band_gap_eV": 5.64, "stable_charges": null, "transition_levels": [{"charges": "+5/+3", "above_valence_band_eV": 1.61, "below_conduction_band_eV": 4.03}, {"charges": "+3/+1", "above_valence_band_eV": 2.31, "below_conduction_band_eV": 3.33}, {"charges": "+1/0", "above_valence_band_eV": null, "below_conduction_band_eV": null}]}, "second_code": {"method": "For a random sample, VASP repeated this study in DD-RSH-CAM with its own PAW files, from the same structures of r²SCAN's, which it relaxed. It shares the host's gap, the step from the supercell's k-point to the valence-band top, the permittivity and r²SCAN's changes in a larger supercell. It tried only the spins that r²SCAN had, and made no search for a lower state.", "levels_above_valence_band": {"(+5/+3)": {"dft_eV": 1.61, "VASP_eV": 1.54, "difference_as_percent_of_the_gap": -1.2}, "(+3/+1)": {"dft_eV": 2.31, "VASP_eV": 2.24, "difference_as_percent_of_the_gap": -1.3}}}}}, "agreement": "This defect has no settled list of stable charges in HSE06 or DD-RSH-CAM, so the functionals aren't compared on those, or on whether it has donor or acceptor levels. Of the levels that can be compared, (+5/+3) differs most: r²SCAN, HSE06 and DD-RSH-CAM put it 26%, 24% and 29% of the way up their gaps, and differ by 5% of the gap. Levels that aren't settled in HSE06 and DD-RSH-CAM are left out of this comparison, and may differ more. These results aren't independent: the hybrids start from r²SCAN's structures and spins, or from each other's, and try no other charge, and r²SCAN takes HSE06's band edges.", "formation_energy_from_the_elements_in_mid_gap": {"about": "The guest comes from its element at 0 K, and any atom that it replaces returns to its own, so no compound limits their chemical potentials. The Fermi level is in the middle of HSE06's gap, and each method has its own lowest charge there. The elements have r²SCAN's structures and magnetic orders in each method, but for weak moments and moves worth under 0.05 eV, and any change that r²SCAN found in a larger supercell is added in each. Unless it's noted otherwise, the r²SCAN and rev-vdW-DF2 values are VASP's, shifted by our DFT code's difference from it on single points in r²SCAN. The HSE06 value comes from the same code and supercells as its levels, with no dispersion forces. The rev-vdW-DF2 value comes from single points in VASP on r²SCAN's structures and spins, at each charge within 0.5 eV of the lowest in r²SCAN. HSE06's and rev-vdW-DF2's formation energies haven't been checked against measurements.", "r²SCAN": {"program": "VASP, shifted towards our DFT code", "charge": 1, "energy_eV": 2.95}, "HSE06": {"no_value": "It isn't settled in this method."}, "rev-vdW-DF2": {"program": "VASP, shifted towards our DFT code", "charge": 1, "energy_eV": 2.92}, "agreement": {"on_the_sign": "they agree", "spread_eV": 0.03, "spread_as_percent_of_the_mean_size": 1}}, "explaining_quantities": {"about": "These are for the first supercell, and the charges that came out stable, except those whose energy is only an estimate. Each functional relaxes from the last one's structure, and stops once it's predicted to gain under 8 meV more (16 in r²SCAN, after its first step), so distances may be a few hundredths of an Å off its own minimum, or still the last one's. One k-point can split bonds that should be equal, by as much as 6% for a soft centre in a narrow gap, and so a splitting of that size doesn't show a real distortion. A guest's move off its site may be false too. Orbitals are Kohn–Sham ones at the supercell's one k-point, which misses the band edges, and count from that functional's own valence-band top with no correction for the cell's charge, so they aren't transition levels. The nearest atoms needn't all be bonded.", "host_band_edges_on_r²SCAN's_structure_with_the_mean_potentials_aligned": {"r²SCAN": {"valence_band_top_eV": 0.0, "conduction_band_bottom_eV": 3.63}, "HSE06": {"valence_band_top_eV": -0.72, "conduction_band_bottom_eV": 4.02}}, "host_static_permittivity_in_r²SCAN_principal_values": [20.1, 29.1, 47.3], "r²SCAN": {"moments_and_shares": "within VASP's atomic spheres", "by_charge": {"+5": {"nearest_atoms_Å": {"O": [1.96, 1.99, 1.99, 2.0, 2.01, 2.03]}, "largest_move_of_a_host_atom_Å": 0.35, "the_cell's_moment_μB": 0, "highest_filled_orbital": {"eV": -0.18, "percent_on_the_guest": 1}, "lowest_empty_orbital": {"eV": 1.75, "percent_on_the_guest": 40}}, "+3": {"nearest_atoms_Å": {"O": [1.99, 1.99, 2.01, 2.05, 2.39]}, "largest_move_of_a_host_atom_Å": 0.27, "the_cell's_moment_μB": 0, "highest_filled_orbital": {"eV": 0.55, "percent_on_the_guest": 34}, "lowest_empty_orbital": {"eV": 2.23, "percent_on_the_guest": 46}}, "+1": {"nearest_atoms_Å": {"O": [2.0, 2.02, 2.35], "Ta": [2.75]}, "largest_move_of_a_host_atom_Å": 0.5, "the_cell's_moment_μB": 0, "highest_filled_orbital": {"eV": 0.61, "percent_on_the_guest": 44}, "lowest_empty_orbital": {"eV": 3.73, "percent_on_the_guest": 1}}}}, "HSE06": {"moments_and_shares": "Hirshfeld's and Voronoi's, in our DFT code", "by_charge": {"+5": {"is_settled": false, "nearest_atoms_Å": {"O": [1.92, 1.96, 1.97, 1.98, 1.98, 1.99]}, "largest_move_of_a_host_atom_Å": 0.34, "the_cell's_moment_μB": 0, "highest_filled_orbital": {"eV": -0.19, "percent_on_the_guest": 0}, "lowest_empty_orbital": {"eV": 3.18, "percent_on_the_guest": 35}}, "+3": {"is_settled": false, "nearest_atoms_Å": {"O": [1.97, 1.97, 1.98, 2.02, 2.4]}, "largest_move_of_a_host_atom_Å": 0.27, "the_cell's_moment_μB": 0, "highest_filled_orbital": {"eV": 0.56, "percent_on_the_guest": 27}, "lowest_empty_orbital": {"eV": 3.69, "percent_on_the_guest": 38}}, "+1": {"is_settled": false, "nearest_atoms_Å": {"O": [2.0, 2.01, 2.36, 2.76]}, "largest_move_of_a_host_atom_Å": 0.45, "the_cell's_moment_μB": 0, "highest_filled_orbital": {"eV": 0.8, "percent_on_the_guest": 40}, "lowest_empty_orbital": {"eV": 4.86, "percent_on_the_guest": 1}}}}, "DD-RSH-CAM": {"moments_and_shares": "Hirshfeld's and Voronoi's, in our DFT code", "by_charge": {"+5": {"is_settled": false, "nearest_atoms_Å": {"O": [1.92, 1.95, 1.97, 1.97, 1.99, 1.99]}, "largest_move_of_a_host_atom_Å": 0.34, "the_cell's_moment_μB": 0, "highest_filled_orbital": {"eV": -0.2, "percent_on_the_guest": 0}, "lowest_empty_orbital": {"eV": 4.15, "percent_on_the_guest": 35}}, "+3": {"is_settled": false, "nearest_atoms_Å": {"O": [1.96, 1.97, 1.98, 2.0, 2.41]}, "largest_move_of_a_host_atom_Å": 0.28, "the_cell's_moment_μB": 0, "highest_filled_orbital": {"eV": 0.56, "percent_on_the_guest": 26}, "lowest_empty_orbital": {"eV": 4.71, "percent_on_the_guest": 37}}, "+1": {"is_settled": false, "nearest_atoms_Å": {"O": [2.01, 2.03, 2.36, 2.75]}, "largest_move_of_a_host_atom_Å": 0.42, "the_cell's_moment_μB": 0, "highest_filled_orbital": {"eV": 0.9, "percent_on_the_guest": 42}, "lowest_empty_orbital": {"eV": 5.76, "percent_on_the_guest": 1}}}}}, "structure": {"host": {"relaxed_in": "r²SCAN", "relaxed_by": "our DFT code", "cell": {"a": 12.823, "b": 4.867, "c": 5.535, "beta": 103.8}, "sites": [["Ta", "8f", 0.1403, 0.2463, 0.2657], ["O", "4e", 0, 0.1033, 0.25], ["O", "8f", 0.1103, 0.4453, 0.9752], ["O", "8f", 0.2049, 0.0705, 0.6276]], "starting_structure": "a calculated one from the Open Quantum Materials Database"}, "defect_in_r²SCAN": {"supercell_vectors_Å": [[6.411, -7.301, 0.028], [-7.755, -2.434, 5.341], [-5.068, -7.301, -5.397]], "the_16_nearest_atoms_from_the_guest_by_charge_Å": {"+5": [["O", 0.99, -1.5, -0.79], ["O", -0.05, 0.64, -1.88], ["O", 0.29, -0.88, 1.77], ["O", -0.71, 1.71, 0.75], ["O", -1.78, -0.8, -0.48], ["O", 1.84, 0.85, 0.04], ["Ta", 1.92, 0.01, -2.13], ["Ta", 1.08, -2.69, 0.87], ["Ta", 1.12, 2.74, 0.89], ["Ta", -2.02, 0.03, -2.35], ["O", -0.74, -3.13, 0.65], ["O", 1.36, 1.63, 2.68], ["O", 2.81, -1.56, 1.32], ["Ta", 0.39, 0.11, 3.51], ["O", -2.84, 1.59, -1.42], ["Ta", -2.54, 2.46, 0.54]], "+3": [["O", -0.64, 1.76, 0.68], ["O", 0.37, -0.94, 1.72], ["O", 1.08, -1.46, -0.85], ["O", 0.01, 0.64, -1.94], ["O", -1.95, -1.08, -0.84], ["O", 2.33, 0.96, -0.18], ["Ta", 1.97, 0.02, -2.14], ["Ta", 1.28, 2.54, 0.68], ["Ta", 1.15, -2.67, 0.72], ["Ta", -1.9, -0.04, -2.39], ["O", -0.65, -3.17, 0.5], ["O", 1.51, 1.52, 2.53], ["O", -2.41, -1.47, 1.93], ["Ta", 0.47, 0.07, 3.42], ["Ta", -2.47, 2.43, 0.42], ["O", 2.92, -1.56, 1.2]], "+1": [["O", 0.29, 1.88, 0.61], ["O", -0.89, -1.41, -1.14], ["O", 1.36, -1.15, 1.54], ["Ta", -0.9, -0.12, -2.59], ["O", 0.92, 0.53, -2.55], ["Ta", -1.61, 2.26, 0.2], ["O", 1.99, -1.65, -1.16], ["O", -2.62, 0.7, 0.94], ["O", -1.59, -1.69, 1.73], ["O", -1.93, 1.39, -1.8], ["O", -0.45, 0.5, 2.97], ["O", 3.02, 0.7, -0.37], ["Ta", -1.59, -2.76, 0.21], ["Ta", 2.17, 2.34, 0.4], ["Ta", 2.01, -2.68, 0.39], ["O", 0.23, -3.35, 0.32]]}}}, "notes": {"on all the methods": ["Charges from +5 to +1 were calculated, in a supercell of 70 atoms whose images lie 9.7 Å apart. There, at one mean-value k-point, away from Γ, VASP relaxed 103 defect structures with PBEsol, and then, with r²SCAN, the best at each charge that the defect held. A relaxation stops, often at its first step in the second functional, once it is predicted to gain under 4 meV more in the first or 8 meV in the second (16 after its first step), and that gain is counted. One that runs out of steps may have up to 50 meV left. The size correction (after Kumagai and Oba) uses a static permittivity of 20 to 47 by axis. Of the structures in PBEsol, 60 began from random places, at charges of +5, +4, +3, +2 and +1. Where PBEsol left other forms near the best there, the lowest few were relaxed in r²SCAN too. Last, seven in PBEsol began from the best structure of a nearby charge. That stage found no clearly lower state that is counted.", "No charge more positive than +5 was calculated, though it may reach one, so a level may be missing, and the formation energy too high.", "Only its likeliest places and some random ones were calculated, so a lower one may have been missed.", "A guest that takes a host atom's site, and leaves that atom between the others, can count as this defect too, but the search often misses such forms. The values aren't compared with those of the two as separate defects, which may cost less.", "Only the nearest neighbours are listed, so longer bonds may be left out.", "Every value leaves out spin–orbit coupling, which in r²SCAN narrows the host's gap by 0.03 eV (1%). It is strong in the 5d shell of Au, so any level or spin that involves that shell is less sure.", "The host was relaxed with its symmetry kept. On a coarser k-mesh that both codes took, VASP's gap with the supercell's PAW files differs from our DFT code's in HSE06 by −0.093 eV (−2.0%), and in DD-RSH-CAM by −0.162 eV (−2.9%). The conduction-band bottom is set by our DFT code's gap, so depths below it from VASP's cells would change by as much against VASP's own.", "DD-RSH-CAM's share of exact exchange comes from the electronic permittivity in r²SCAN, and wasn't made self-consistent. Fitted to the screening in the random-phase approximation on r²SCAN's bands, its inverse range is 1.43 Å⁻¹.", "The search can still miss a lower structure. In 91 settled defects of a random sample, twelve further random starting structures at each charge that they held lowered the least energy at some Fermi level by over 0.1 eV in 11, in r²SCAN's first supercell. The median of those falls was 0.4 eV (17% of the gap), and the largest 1.9 eV. Counting unstable charges too, 27 of 424 states fell by over 0.1 eV. This record's values include no such further random structures.", "To scale any error here, 0.1 eV is 2.1% of this crystal's gap in HSE06. The tests and other runs of ours that the methods' notes cite mostly used earlier builds of the programs."], "on r²SCAN": ["Aligned by the mean electrostatic potential, HSE06's valence-band top lies 0.72 eV below r²SCAN's, and its conduction-band bottom 0.39 eV above r²SCAN's, whose gap is 3.63 eV with the supercell's settings. Unless it is said below, a deep level stays put while those edges move, so its depth changes by that edge's shift.", "With r²SCAN, VASP also relaxed the states that are stable or nearly so in a larger supercell, of 168 atoms whose images lie 12.8 Å apart, and corrected them likewise. That changed their energies by +0.36 eV at +5, +0.16 eV at +4, 0.00 eV at +3, −0.07 eV at +2 and −0.03 eV at +1. The results include those changes, while the structures and the relaxation that follows a capture are the first cell's. Any other charge takes the change of the nearest one that was repeated. Counting from the valence-band top, the first cell alone gave (+5/+3) at 1.43 eV; (+3/+1) at 1.76 eV; (+1/0) not settled. A still larger cell might move (+5/+3) by up to as much again, either way.", "The level (+5/+3) takes more than one electron at once, but there the charge +4 lies 0.00 eV higher, so near that a negative U isn't shown. The level (+3/+1) takes more than one electron at once (negative U), and there the charge +2 lies 0.25 eV higher. It isn't known whether the defect can turn negative.", "At a charge of +3, it has 5 O at 1.99 to 2.39 Å. At a charge of +1, it has 3 O at 2.00 to 2.35 Å. At a charge of +5, it has 6 O at 1.96 to 2.03 Å.", "At a charge of +3 the defect can capture an electron from the conduction-band bottom, which frees 2.74 eV. The atoms then move, by 3.7 amu^½ Å in mass-weighted distance, and give 1.27 eV to phonons, so the emission peaks at 1.47 eV. Of that relaxation, 0.29 eV is the correction for the cell's size, mostly for the ions' polarisation beyond it. The motion and its forces are only those within the cell. By the forces that set off that motion, the phonons' mean energy is 63 meV, and so the Huang–Rhys factor is 20. That makes the band 0.67 eV wide at half its height in the cold, and 0.73 eV at 300 K. The two states' parabolas cross 0.43 eV up, which is the classical barrier to capture without light. Any error in HSE06's gap passes into these energies. This capture is at the level (+3/+2), 2.00 eV above the valence-band top and 2.74 eV below the conduction-band bottom. That isn't among the levels above, since the state at a charge of +2 misses being stable by 0.25 eV where it comes nearest. In that state, with one unpaired electron and 48% of the atoms' spin on one Au, it has 5 O at 2.04 to 2.34 Å. Stiff modes rule the phonons' mean energy, so the Huang–Rhys factor is a lower bound. This isn't the light of a transition within Au's own d or f shells, which wasn't calculated. In our tests of an earlier version of this method in GaN, emission peaks were 0.15 to 0.9 eV too low, or 4 to 26% of its gap.", "Where Au has a partly filled d or f shell, its levels are less sure, since r²SCAN misplaces such a shell. At a charge of +5 the correction for the cell's size is 2.6 eV. It takes the charge as a point, and hasn't been tested here at so high a charge, so what rests on that state is less sure than usual.", "These further numbers aren't settled. With a calculated band mass of 1.9 free-electron masses, a hydrogen-like model would bind the electron at a charge of 0 by roughly 0.028 eV.", "No charge more negative than +1 was calculated. The defect may rearrange again to take more carriers, so which of those are stable isn't known.", "These numbers aren't settled, and are only for information. With the Fermi level at the valence-band top, the formation energy came out at 5.29 eV or less at a charge of 0. A bound isn't a run's energy, but that of the next charge with a weakly bound carrier added.", "With the Fermi level less than 1.08 eV above the valence-band top its energy is below zero, so it would form until it had pushed the Fermi level back.", "The size correction reaches 2.6 eV in the first supercell, so the energy at a charge of +5 and +4 is less sure. In such a compound of Ta, HSE06's gap may be too wide as well as too narrow, and the levels' depths err with it. The edges' error also passes into the formation energies of charged states, and of those with a shallow or localised carrier.", "The chemical potentials rest on energies at 0 K in r²SCAN, by our DFT code, of the elements, the host and any competing phases, each relaxed within its symmetry and searched for lower magnetic states in small cells. Those phases were picked from lists of known and predicted crystals by earlier calculations and learned potentials' estimates, so one may have been missed. Unmeasured cells that seem to be only the host with a little of the guest weren't counted."], "on HSE06": ["Our DFT code then relaxed the perfect cell and five of the defect's structures in HSE06, on the same lattice. The perfect cell's atoms moved by up to 0.04 Å, which gained 0.10 eV, and the defect's structures were given the same moves beforehand. The valence-band top and the gap of 4.75 eV are HSE06's by our DFT code for the crystal's own cell, whose atoms were relaxed likewise, but on a k-mesh and with its symmetry kept. That widened the gap by 0.01 eV.", "The study in r²SCAN has these doubts. No charge more negative than +1 was calculated. The defect may rearrange again to take more carriers, so which of those are stable isn't known. The hybrid started only from its structures, so a level beside a charge of 0 isn't settled here either.", "At each structure's end our DFT code searched for a lower electronic state, with the net spin free. The atoms were held in that search, so it can miss a state that is lower only once they have moved. For the states that count it found none more than 0.03 eV lower.", "With r²SCAN, VASP also relaxed the states that are stable or nearly so in a larger supercell, of 168 atoms whose images lie 12.8 Å apart, and corrected them likewise. That changed their energies by +0.36 eV at +5, +0.16 eV at +4, 0.00 eV at +3, −0.07 eV at +2 and −0.03 eV at +1. HSE06 wasn't run in that cell, and its energies at those charges are given the same changes. A still larger cell might move a level by up to as much again, either way. Any other charge takes the change of the nearest one that was repeated.", "As the Fermi level rises through the gap, the defect's charge seems to go from +5 to +3, then +1, then 0. (+5/+3) lies 1.16 eV above the valence-band top and 3.59 eV below the conduction-band bottom. It takes more than one electron at once, but there the charge +4 lies 0.08 eV higher, so near that a negative U isn't shown. (+3/+1) lies 1.79 eV above the valence-band top and 2.96 eV below the conduction-band bottom. It takes more than one electron at once (negative U), and there the charge +2 lies 0.26 eV higher. (+1/0) isn't settled: at a charge of 0, its electron might trap itself in so polar a crystal, and no distortion that would trap it was calculated. It isn't known whether the defect can turn negative.", "Counting from the valence-band top, the study from r²SCAN's energies, in HSE06's gap of 4.74 eV on r²SCAN's structure, has (+5/+3) at 1.25 eV; (+3/+1) at 1.75 eV; (+1/0) not settled. Not all of that study's levels are settled.", "At a charge of +3, it has 5 O at 1.97 to 2.40 Å. At a charge of +5, it has 6 O at 1.92 to 1.99 Å. At a charge of +1, it has 3 O at 2.00 to 2.36 Å.", "The defect's own relaxation in HSE06 gained 0.10 eV at +5, 0.07 eV at +4, 0.06 eV at +3, 0.04 eV at +2 and 0.04 eV at +1.", "The following capture's numbers are only for information, and aren't settled, since one of its two states isn't counted as stable. At a charge of +3 the defect can capture an electron from the conduction-band bottom, which frees 2.70 eV. The atoms then move, by 3.8 amu^½ Å in mass-weighted distance, and give 1.48 eV to phonons, so the emission peaks at 1.22 eV. Of that relaxation, 0.29 eV is the correction for the cell's size, mostly for the ions' polarisation beyond it. The motion and its forces are only those within the cell. By the forces that set off that motion, the phonons' mean energy is 69 meV, and so the Huang–Rhys factor is 22. That makes the band 0.75 eV wide at half its height in the cold, and 0.81 eV at 300 K. The two states' parabolas cross 0.25 eV up, which is the classical barrier to capture without light. Any error in HSE06's gap passes into these energies. This capture is at the level (+3/+2), 2.05 eV above the valence-band top and 2.70 eV below the conduction-band bottom. That isn't among the levels above, since the state at a charge of +2 misses being stable by 0.26 eV where it comes nearest. In that state, with one unpaired electron and 50% of the atoms' spin on one Au, it has 5 O at 2.04 to 2.31 Å.", "Where Au has a partly filled d or f shell, its levels are less sure, since its starting structures and spins come from semilocal functionals, and a hybrid too can misplace such a shell. At a charge of +5 the correction for the cell's size is 0.7 eV. It takes the charge as a point, and hasn't been tested here at so high a charge, so what rests on that state is less sure than usual.", "In such a compound of Ta, HSE06's gap may be too wide as well as too narrow, and the levels' depths err with it."], "on DD-RSH-CAM": ["Our DFT code then relaxed the perfect cell and five of the defect's structures in DD-RSH-CAM, on the same lattice. The perfect cell's atoms moved by up to 0.07 Å, which gained 0.39 eV, and the defect's structures were given the same moves beforehand. The valence-band top and the gap of 5.64 eV are DD-RSH-CAM's by our DFT code for the crystal's own cell, whose atoms were relaxed likewise, but on a k-mesh and with its symmetry kept. That widened the gap by 0.02 eV. DD-RSH-CAM's share of exact exchange falls from 100% at short range to 19% at long range, which is the inverse of the crystal's electronic permittivity, and is half way between at 0.3 Å. Where a band edge is made of d levels whose shell isn't full, DD-RSH-CAM's gap can be far too wide: by 1 to 3 eV in the monoxides from MnO to NiO (Liu et al., 2020, J. Phys.: Condens. Matter 32, 015502). In our tests it is 0.7 eV too wide in TiO₂, whose shell is empty, and in LiCoO₂, whose cobalt has no moment, it is 6.5 eV where HSE06 gives 4.2.", "The study in r²SCAN has these doubts. No charge more negative than +1 was calculated. The defect may rearrange again to take more carriers, so which of those are stable isn't known. The hybrid started only from its structures, so a level beside a charge of 0 isn't settled here either.", "At each structure's end our DFT code searched for a lower electronic state, with the net spin free. The atoms were held in that search, so it can miss a state that is lower only once they have moved. For the states that count it found none more than 0.03 eV lower.", "With r²SCAN, VASP also relaxed the states that are stable or nearly so in a larger supercell, of 168 atoms whose images lie 12.8 Å apart, and corrected them likewise. That changed their energies by +0.36 eV at +5, +0.16 eV at +4, 0.00 eV at +3, −0.07 eV at +2 and −0.03 eV at +1. DD-RSH-CAM wasn't run in that cell, and its energies at those charges are given the same changes. A still larger cell might move a level by up to as much again, either way. Any other charge takes the change of the nearest one that was repeated.", "As the Fermi level rises through the gap, the defect's charge seems to go from +5 to +3, then +1, then 0. (+5/+3) lies 1.61 eV above the valence-band top and 4.03 eV below the conduction-band bottom. It takes more than one electron at once, but there the charge +4 lies 0.04 eV higher, so near that a negative U isn't shown. (+3/+1) lies 2.31 eV above the valence-band top and 3.33 eV below the conduction-band bottom. It takes more than one electron at once (negative U), and there the charge +2 lies 0.16 eV higher. (+1/0) isn't settled: at a charge of 0, its electron might trap itself in so polar a crystal, and no distortion that would trap it was calculated. It isn't known whether the defect can turn negative.", "Counting from the valence-band top, the study from r²SCAN's energies, in HSE06's gap of 4.7 eV, has (+5/+3) at 1.25 eV; (+3/+1) at 1.75 eV; (+1/0) not settled. That puts (+5/+3) 3.49 eV and (+3/+1) 2.99 eV below HSE06's conduction-band bottom. Not all of that study's levels are settled.", "At a charge of +3, it has 4 O at 1.96 to 2.00 Å. At a charge of +5, it has 6 O at 1.92 to 1.99 Å. At a charge of +1, it has 3 O at 2.01 to 2.36 Å.", "The defect's own relaxation in DD-RSH-CAM gained 0.25 eV at +5, 0.17 eV at +4, 0.15 eV at +3, 0.10 eV at +2 and 0.11 eV at +1.", "The following capture's numbers are only for information, and aren't settled, since one of its two states isn't counted as stable. At a charge of +3 the defect can capture an electron from the conduction-band bottom, which frees 3.18 eV. The atoms then move, by 3.8 amu^½ Å in mass-weighted distance, and give 1.63 eV to phonons, so the emission peaks at 1.55 eV. Of that relaxation, 0.31 eV is the correction for the cell's size, mostly for the ions' polarisation beyond it. The motion and its forces are only those within the cell. By the forces that set off that motion, the phonons' mean energy is 72 meV, and so the Huang–Rhys factor is 23. That makes the band 0.81 eV wide at half its height in the cold, and 0.86 eV at 300 K. The two states' parabolas cross 0.37 eV up, which is the classical barrier to capture without light. Any error in DD-RSH-CAM's gap passes into these energies. This capture is at the level (+3/+2), 2.47 eV above the valence-band top and 3.18 eV below the conduction-band bottom. That isn't among the levels above, since the state at a charge of +2 misses being stable by 0.16 eV where it comes nearest. In that state, with one unpaired electron and 49% of the atoms' spin on one Au, it has 5 O at 2.05 to 2.30 Å.", "Where Au has a partly filled d or f shell, its levels are less sure, since its starting structures and spins come from semilocal functionals, and a hybrid too can misplace such a shell. At a charge of +5 the correction for the cell's size is 0.7 eV. It takes the charge as a point, and hasn't been tested here at so high a charge, so what rests on that state is less sure than usual."]}, "run_times": ["HSE06 single point, with a search for lower states, in our DFT code, 2 runs (70 to 71 atoms): 444 to 481 s each on 8 vCPUs (AMD EPYC).", "HSE06 relaxation, with a search for lower states, in our DFT code (70 atoms): 16 s on one H200.", "HSE06 band edges of the host in our DFT code (14 atoms): 24 s on 16 vCPUs (AMD EPYC).", "HSE06 relaxation of the host's own cell in our DFT code (14 atoms): 191 s on 8 vCPUs (Intel Xeon).", "HSE06 band edges of the host in our DFT code (14 atoms): 157 s on 8 vCPUs (Intel Xeon).", "HSE06 relaxation, with a search for lower states, in our DFT code, 5 runs (71 atoms): 579 to 1,616 s each on 8 vCPUs (AMD EPYC, Intel Xeon).", "DD-RSH-CAM single point, with a search for lower states, in our DFT code, 2 runs (70 to 71 atoms): 620 to 1,706 s each on 8 vCPUs (AMD EPYC, Intel Xeon).", "DD-RSH-CAM relaxation, with a search for lower states, in our DFT code, 6 runs (70 to 71 atoms): 625 to 2,131 s each on 8 vCPUs (AMD EPYC, Intel Xeon).", "DD-RSH-CAM band edges of the host in our DFT code (14 atoms): 86 s on 16 vCPUs (AMD EPYC).", "DD-RSH-CAM relaxation of the host's own cell in our DFT code (14 atoms): 487 s on 8 vCPUs (Intel Xeon).", "DD-RSH-CAM band edges of the host in our DFT code (14 atoms): 159 s on 8 vCPUs (AMD EPYC).", "HSE06 single point of a reference in our DFT code (1 atoms): 15 s on 8 vCPUs (AMD EPYC).", "r²SCAN single point, with a search for lower states, in our DFT code, 4 runs (70 to 71 atoms): 41 to 183 s each on 8 vCPUs (AMD EPYC, Intel Xeon).", "r²SCAN single point of a reference in our DFT code (1 atoms): 7 s on 8 vCPUs (Intel Xeon).", "G₀W₀ of the host in our DFT code (14 atoms): 18 s on 16 vCPUs (AMD EPYC).", "G₀W₀ of a doped supercell in our DFT code, 3 runs (71 atoms): 75 to 109 s each on 16 vCPUs (AMD EPYC)."]}